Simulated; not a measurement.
{"formula": "C16H16N2O2Pd", "space_group": "P2_1/c", "property": "relaxed structure and formation energy", "method": {"name": "r²SCAN+rVV10", "program": "dft", "known_error": "On molecular and organic crystals with hydrogen in our tests, none with a Hubbard U, it put 14 formation energies 0.1 eV per atom below their measured enthalpies, and made volumes 5% too small, on average. Its competing phases and elements may have used any of our builds. Put on one zero, their energies agreed within 0.13 meV per atom in nine of ten, but about one magnetic run in fifty ended in another state."}, "notes": ["The hull is built from a list of measured and predicted phases of these elements, in the same method. Most of those were relaxed by a learned potential and then loosely by DFT, which in a few left the potential's cell as it was.", "In our tests the cohesive energies of 22 transition metals missed by 0.4 eV per atom on average, and a compound carries its elements' errors in proportion.", "The formation energy leaves out zero-point energy, which matters with so much hydrogen.", "The cohesive energy is relative to free atoms, and not to free molecules.", "An organic compound can lie far above the hull and still keep, since its bonds change only over high barriers.", "The groups are judged by their atoms' distances, and leave out bonds to metals.", "A label such as H1 counts that element's sites, in the structure's order.", "The formation energy is relative to N₂ molecules, H₂ molecules, fcc Pd (ferromagnetic in r²SCAN+rVV10, unlike the real metal; the moments lower that metal by about 10 meV per Pd atom), graphite and O₂ molecules.", "Our list of phases has no other structure of this formula, so none was compared.", "In a crystal of molecules, the gap in r²SCAN+rVV10 was typically 35 to 45% narrower than by G₀W₀ in our tests."], "values": {"formation_energy_eV_per_atom": -0.119, "energy_above_hull_meV_per_atom": 189, "cohesive_energy_eV_per_atom": 5.0, "band_gap_eV": 2.22, "gap_is_direct": false, "least_direct_gap_eV": 2.32, "density_g_per_cm3": 1.89, "volume_Å3_per_atom": 8.92, "magnetic_order": "none", "covalent_groups_of_non_metals_per_formula_unit": {"C8H8NO": 2}, "dimensions_of_bonding": 0, "is_polar": false, "nearest_neighbours_Å": {"H–C": 1.08, "C–O": 1.29, "N–C": 1.35, "Pd–O": 1.99}, "neighbours": {"N": "2 C at 1.35 and 1.37 Å (119° apart) and 1 Pd at 2.05 Å", "H1, H2, H3, H4, H5, H6, H7 and H8": "1 C at 1.08 to 1.09 Å", "Pd": "2 O at 1.99 Å and 2 N at 2.05 Å [PdO₂N₂ square]", "C1": "1 N at 1.37 Å and 2 C at 1.41 and 1.42 Å", "C2, C3, C6 and C7": "1 H at 1.08 Å and 2 C at 1.37 to 1.42 Å (C–C–C 118 to 128°)", "C4": "1 O at 1.29 Å and 2 C at 1.37 and 1.50 Å", "C5": "1 H at 1.08 Å, 1 N at 1.35 Å and 1 C at 1.38 Å (N–C–C 123°)", "C8": "3 H at 1.09 Å and 1 C at 1.50 Å", "O": "1 C at 1.29 Å and 1 Pd at 1.99 Å (C–O–Pd 123°)"}, "lowest_mixture_of_other_formulas": [{"formula": "C", "share_of_atoms": 0.392}, {"formula": "NH3·H2O", "space_group": "Pbca", "share_of_atoms": 0.378, "formation_energy_eV_per_atom": -0.675}, {"formula": "CH4", "space_group": "I-43m", "share_of_atoms": 0.203, "formation_energy_eV_per_atom": -0.258, "structure_is_from": "the Materials Project"}, {"formula": "Pd", "share_of_atoms": 0.027}], "energy_above_that_mixture_meV_per_atom": 189}, "structure": {"cell": {"a": 10.07, "b": 5.77, "c": 13.227, "beta": 120.8}, "sites": [["N", "4e", 0.1205, 0.1928, 0.9432], ["H", "4e", 0.1096, 0.1555, 0.6895], ["H", "4e", 0.1158, 0.6978, 0.8144], ["H", "4e", 0.2947, 0.5481, 0.511], ["H", "4e", 0.3514, 0.1699, 0.7175], ["H", "4e", 0.3714, 0.5575, 0.8581], ["H", "4e", 0.4438, 0.5995, 0.2775], ["H", "4e", 0.3954, 0.5229, 0.1336], ["H", "4e", 0.4636, 0.1687, 0.9573], ["Pd", "2a", 0, 0, 0], ["C", "4e", 0.0656, 0.101, 0.386], ["C", "4e", 0.0844, 0.5154, 0.1501], ["C", "4e", 0.16, 0.533, 0.858], ["C", "4e", 0.2024, 0.6276, 0.1471], ["C", "4e", 0.2598, 0.1169, 0.966], ["C", "4e", 0.3021, 0.0451, 0.3826], ["C", "4e", 0.3534, 0.2397, 0.9375], ["C", "4e", 0.3571, 0.5115, 0.1973], ["O", "4e", 0.1968, 0.6683, 0.6046]], "relaxed_in": "r²SCAN+rVV10", "before_relaxation": {"source": "a measured one from the Crystallography Open Database", "space_group": "P2_1/c", "cell": {"a": 10.123, "b": 5.853, "c": 13.759, "beta": 117.88}, "sites": [["N", "4e", 0.1181, 0.1899, 0.9412], ["H", "4e", 0.1046, 0.1151, 0.6772], ["H", "4e", 0.1233, 0.6558, 0.818], ["H", "4e", 0.291, 0.5187, 0.4988], ["H", "4e", 0.3409, 0.1111, 0.6496], ["H", "4e", 0.3565, 0.5334, 0.8572], ["H", "4e", 0.3862, 0.5054, 0.2635], ["H", "4e", 0.4155, 0.6314, 0.1749], ["H", "4e", 0.4411, 0.1837, 0.9474], ["Pd", "2a", 0, 0, 0], ["C", "4e", 0.0643, 0.1117, 0.3848], ["C", "4e", 0.0831, 0.5311, 0.1474], ["C", "4e", 0.1582, 0.5177, 0.8546], ["C", "4e", 0.1962, 0.6411, 0.1399], ["C", "4e", 0.2561, 0.1191, 0.962], ["C", "4e", 0.2965, 0.0538, 0.3774], ["C", "4e", 0.3472, 0.2394, 0.9318], ["C", "4e", 0.3486, 0.5317, 0.1862], ["O", "4e", 0.1896, 0.6597, 0.5965]]}}, "measured": ["The calculation began from the structure of COD 4327863 (Inorganic Chemistry, 2012, doi:10.1021/ic201996r)."], "notes_on_the_results": {"notes": ["DFT reaches this structure both by itself and after a learned potential has taken the relaxation's first steps. No distortion of lower symmetry was looked for, except any that an order of spins or orbitals brings, so the crystal may be unstable against one.", "Its volume ends 8% smaller than in the measured structure from which it began. The calculation leaves out thermal and zero-point expansion.", "The strongest bonds, judged by their lengths, form separate PdC₁₆O₂N₂H₁₆ groups, and the shortest contact between those is H–H at 2.18 Å. Between atoms other than H it is C–C at 3.27 Å.", "No moments survive from a start with parallel spins.", "The band gap is indirect, from a point near k = (0.45, 0.46, 0.06) to Γ. The least direct gap lies at a point near k = (0.07, 0.46, −0.05). Here k is in the reciprocal axes of the conventional cell."]}, "run_times": {"relaxation_and_ground_state": ["The learned potential PET-MAD, first guess at the structure, which DFT may not use (74 atoms): 94 s on 4 vCPUs (AMD EPYC).", "r²SCAN+rVV10 single point, 2 runs (74 atoms, 18 k-points, spin-polarised): 11 to 27 s each on 16 vCPUs.", "r²SCAN+rVV10 relaxation, 5 runs (74 atoms): from 7 s (12 k-points, 2 steps) to 45 s (12 k-points, 14 steps) on 16 vCPUs, summing to 2.0 min.", "r²SCAN+rVV10 single point with band energies, 3 runs (74 atoms, 18 k-points): from 26 s (bands at 27 k-points) to 37 s (bands at 31 k-points) on 16 vCPUs (Intel Xeon), summing to 98 s.", "Together these used 75 vCPU-minutes."]}}